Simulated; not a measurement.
{"formula": "MnP4", "space_group": "C2/c", "property": "band gap", "method": {"name": "HSE06, without phonons or spin–orbit coupling", "program": "The DFT code, with its own PAW data", "known_error": "In our tests on 44 magnetic insulators of 3d metals, HSE06 missed the measured gap, mostly an edge of absorption, by 0.7 eV on average, and was usually too wide."}, "notes": ["HSE06 can hold up moments and open a false gap in a compound that is really a metal, as many with one d electron or a mixed valence are.", "The remaining notes are on the crystal's structure and ground state.", "A crystal with this formula and space group has been made, but this one began from another, predicted structure, and needn't have the same arrangement of atoms.", "r²SCAN can give a metal moments that are too large, or that the real one lacks, and can choose the wrong order."], "caution": "The crystal's structure or ground state is in some doubt; see the notes after the results.", "values": {"band_gap_eV": 0.71, "gap_type": null, "least_direct_gap_eV": null}, "measured": ["Measured on MnP4 (monoclinic 8-layer (8L), C2/c): band gap 0.28 eV (single crystal, thermal gap, twice the resistivity activation energy, resistivity vs temperature)."], "structure": {"cell": {"a": 5.112, "b": 10.562, "c": 11.065, "beta": 92.86}, "sites": [["Mn", "4c", 0.25, 0.25, 0], ["Mn", "4e", 0, 0.5947, 0.25], ["P", "8f", 0.0478, 0.4078, 0.5448], ["P", "8f", 0.0577, 0.1009, 0.5249], ["P", "8f", 0.1958, 0.2493, 0.2111], ["P", "8f", 0.198, 0.0588, 0.7162]], "relaxed_in": "r²SCAN", "starting_structure": "a calculated one from the Alexandria database"}, "ground_state": {"method": "r²SCAN", "program": "dft", "energy_above_hull_meV_per_atom": 10, "band_gap_eV": 0.0, "magnetic_order": "ferromagnetic", "kind_of_order_is_decided_in_this_method": false}, "notes_on_the_results": {"notes": ["By itself the majority spin has a gap of 1.64 eV, and the minority spin one of 0.71.", "The band edges were sought over the whole zone, but the least direct gap wasn't.", "HSE06's state is the lowest that the DFT code found in a search among other orbitals, spin states and valences, in the ground state's cell and magnetic order.", "It lies 3.8 meV per atom below the state that HSE06 reaches without a search, which over the whole zone has no gap, or one under 0.05 eV.", "Its electrons have less symmetry than the structure, which wasn't relaxed in that state.", "A distortion would probably widen the gap.", "The search can miss a lower state, and doesn't try orders of the charges or orbitals that need a larger cell.", "The gap is from a k-mesh of 75 points, and changes by under 1% on one of 196.", "The structure was relaxed as a metal's, since r²SCAN leaves it no gap.", "The remaining notes are on the crystal's structure and ground state.", "The crystal lies 10 meV per atom above another structure of this formula, a measured one (COD 2106585) in space group P-1.", "The magnetic order is undecided, since the lowest states are too close to rank with confidence."]}, "run_times": {"this_property": ["HSE06 single point (20 atoms, 75 k-points, spin-polarised): 92 s on 16 vCPUs (Intel Xeon).", "HSE06 search for a lower state of the electrons (20 atoms, 75 k-points, spin-polarised): 17 min on 16 vCPUs (Intel Xeon).", "HSE06 single point with a search for the band edges (20 atoms, 75 k-points, spin-polarised): 82 s on 16 vCPUs (Intel Xeon).", "HSE06 single point with a search for the band edges, on a denser k-mesh (20 atoms, 196 k-points, spin-polarised): 3.6 min on 16 vCPUs (Intel Xeon).", "HSE06 single point, repeated for the band edges of the state without a search (20 atoms, 75 k-points, spin-polarised): 87 s on 16 vCPUs (Intel Xeon).", "HSE06 single point for the band edges of the state without a search (20 atoms, 75 k-points, spin-polarised): 2.4 min on 16 vCPUs (Intel Xeon).", "Together these used 7.3 vCPU-hours."]}}